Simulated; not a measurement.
{"formula": "RhSbTe", "space_group": "Pca2_1", "property": "refractive index and optical absorption", "method": {"name": "r²SCAN by independent particles, moved to HSE06's gap, without excitons, local fields, phonons or spin–orbit coupling", "program": "dft", "known_error": "In our tests on 54 crystals with direct gaps over 1.2 eV, it missed the refractive index measured below the gap by 3% on average, while Abbe numbers were about a quarter too high, and absorption near the edge was often only half the measured."}, "notes": ["If p, d or f levels of Sb and Te form a band edge, spin–orbit coupling mixes them, which can brighten a weak or forbidden transition, though not one that parity forbids, and can shrink the spread between polarisations.", "The onsets share the error of HSE06's gap. In our tests on 13 compounds of Ru, Rh or Os without moments, to which it gave under 2.3 eV, HSE06's gap was always wider than the measured one, by 0.35 eV on average.", "Coordinates of k are in the reciprocal axes of the conventional cell."], "caution": "Some of these results are doubtful; see the notes after them.", "structure": {"cell": {"a": 6.448, "b": 6.459, "c": 6.443}, "sites": [["Rh", "4a", 0.0033, 0.2466, 0], ["Sb", "4a", 0.1278, 0.1199, 0.371], ["Te", "4a", 0.1249, 0.6271, 0.1235]], "relaxed_in": "r²SCAN", "starting_structure": "a calculated one from the Alexandria database"}, "values": {"refractive_index_at_long_wavelengths": 4.56, "electronic_permittivity": 20.8, "refractive_index_at_589_nm": 5.72, "refractive_index_at_589_nm_by_polarisation": {"along a": 5.77, "along b": 5.62, "along c": 5.77}, "birefringence_at_long_wavelengths": 0.022, "birefringence_at_589_nm": 0.151, "abbe_number": null, "onset_of_direct_absorption_at_1_per_μm_eV": 0.99, "onset_above_band_gap_eV": 0.33, "onset_of_direct_absorption_at_10_per_μm_eV": 1.44, "direct_absorption_at_589_nm_per_μm": 43, "efficiency_of_an_ideal_solar_cell_0.5_μm_thick_by_direct_absorption_percent": 17.0}, "ground_state": {"method": "r²SCAN", "program": "dft", "energy_above_hull_meV_per_atom": 0, "magnetic_order": "none"}, "notes_on_the_results": {"notes": ["Every transition is moved up by 0.25 eV, which makes the least direct gap 0.89 eV, as in HSE06. The band gap in HSE06 is 0.65 eV, and without phonons nothing is absorbed between the two.", "The transition across r²SCAN's least direct gap, at a point near k = (0, 0.22, 0), is weak: its Kane energy 2|p|²/m is 0.12 eV, as a mean over polarisations (0.36 along a, 0.00 along b and 0.00 along c). The first transition at that point whose mean Kane energy is 1 eV or more lies 2.39 eV higher.", "Some polarisation reaches 1 per μm at 0.97 eV, and at 1.08 eV all of them do, a spread of 0.11 eV. By axis, it is first reached at 0.97 eV along a, 0.98 eV along b and 1.08 eV along c.", "Up to 8 eV, the mean ε₂, smoothed by 0.1 eV, has a peak of 31 at 2.4 eV.", "Light of 589 nm lies above the direct gap, so the index there is the real part of a complex one, which we haven't tested and which can change fast with the wavelength. The mean index doesn't rise from 656 nm to 486, where it is 5.77 and 4.81, so it has no Abbe number.", "Sunlight (AM1.5G) offers 61.1 mA/cm² above the band gap of 0.65 eV, of which a film 500 nm thick on a mirror, with no reflection at its front, absorbs 49.1 by direct transitions. With only the radiative loss of a perfect absorber with that gap, a film's efficiency would be 17.0%.", "Spin–orbit coupling, which is left out, narrows the least direct gap by 0.06 eV, and may move the onsets by as much.", "The remaining notes are on the crystal's structure and ground state.", "Without spin–orbit coupling, a narrow gap in r²SCAN of a compound of Sb, Te, Hg or Tl can be too wide as well as too narrow."]}, "run_times": {"this_property": ["HSE06 single point with band energies (12 atoms, 54 k-points, bands at 9 k-points): 38 s on 16 vCPUs (AMD EPYC).", "HSE06 single point (12 atoms, 54 k-points): 22 s on 16 vCPUs (AMD EPYC).", "r²SCAN single point with independent-particle optics (12 atoms, 128 k-points, 167 bands, k·p interpolation between the k-points): 2.1 min on 4 vCPUs (AMD EPYC).", "r²SCAN single point with independent-particle optics (12 atoms, 128 k-points, 1 k-point for the optics, 38 empty bands): 50 s on 4 vCPUs (AMD EPYC).", "Together these used 28 vCPU-minutes."]}}